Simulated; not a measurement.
{"formula": "SrZnPdF6", "space_group": "P312", "property": "surface energy and band edges", "of": {"face": "(1 1 -2 0)", "termination": "F, with F at 0.16 Å and F at 0.26 Å beneath it as cut"}, "method": {"name": "r²SCAN on a slab, with HSE06 for the band edges that are marked so", "program": "dft", "known_error": "Magnets with a gap are untested, and on ten faces of other crystals ionisation energies were on average 0.8 eV too low in r²SCAN and 0.4 eV off in HSE06, and up to 1.7 and 1.1 too low."}, "notes": ["The slab was started in the crystal's magnetic order, and no other was tried at the face.", "The band edges are the crystal's own, and leave out the face's states in the gap.", "The moments are sizes, for each element's outermost atoms, however deep those lie. Each is within a sphere whose radius is about 0.4 of its atom's shortest bond, so a change in that bond at the face changes the value by that alone.", "The cut breaks 4.1 Pd–F (2.18 Å), 4.1 Sr–F (2.44 Å) and 4.1 Zn–F (2.04 Å) bonds per nm², for the two new faces together.", "The slab's atoms weren't shaken in DFT, so any distortion that orders the orbitals at the face may have been missed. In our tests with a U on six faces whose ions have a choice of orbitals, shaking lowered two surface energies, by 12 and 23%.", "The slab is bare and stoichiometric. A learned potential (PET-OMat) chose its cut and starting positions, from which r²SCAN relaxed it, with its middle held. A reconstruction may have been missed.", "The remaining notes are on the crystal's structure and ground state.", "r²SCAN can choose the wrong magnetic order, or give one to a crystal that really has none."], "caution": "The crystal's structure or ground state is in some doubt; see the notes after the results.", "values": {"surface_energy_J_per_m2": 0.55, "ionisation_energy_eV": 7.39, "electron_affinity_eV": 5.01, "ionisation_energy_hse06_eV": 8.5, "electron_affinity_hse06_eV": 4.35, "gap_at_face_eV": 1.77, "filled_surface_states_above_valence_top_eV": 0.6, "tensile_surface_stress_averaged_over_directions_N_per_m": 1.1, "outer_atoms_move_out_from_slab_middle_A": {"F": -0.12}, "moment_within_spheres_of_topmost_atoms_μB": {"Pd": 0.0}, "their_moment_within_spheres_in_the_crystal_μB": {"Pd": 1.43}}, "structure": {"cell": {"a": 5.49, "c": 5.186}, "sites": [["Sr", "1a", 0, 0, 0], ["Zn", "1d", "1/3", "2/3", 0.5], ["Pd", "1f", "2/3", "1/3", 0.5], ["F", "6l", 0.0196, 0.3649, 0.7186]], "relaxed_in": "r²SCAN", "starting_structure": "a calculated one from the Alexandria database", "slab": {"atoms": 54, "thickness_A": 16.5, "surface_cell": {"a": 5.19, "b": 9.51, "gamma": 90.0}}}, "ground_state": {"method": "r²SCAN", "program": "dft", "energy_above_hull_meV_per_atom": 42, "magnetic_order": "ferromagnetic", "kind_of_order_is_decided_in_this_method": false}, "notes_on_the_results": {"notes": ["The remaining notes are on the crystal's structure and ground state.", "The magnetic order is undecided, since the lowest states are too close to rank with confidence.", "The gap depends on the order: in r²SCAN and on the same k-points, another state, with opposed spins and no net moment, has a gap that is 0.07 eV wider.", "Without a U, the gap in r²SCAN of a compound with moments on an open d shell can be several times too narrow."]}, "run_times": {"this_property": ["The learned potential PET-OMat, first guess at the structure, which DFT may not use (9 atoms): 16 s on 4 vCPUs (AMD EPYC).", "The learned potential PET-OMat, screening and relaxations of candidate slabs, 3 runs (at most 96 atoms): from 97 s (1 face) to 8.5 min (12 faces) on 16 vCPUs (AMD EPYC), summing to 12 min.", "r²SCAN single point, 11 runs (spin-polarised): from 22 s (27 atoms, 6 k-points, cell with vacuum) to 1.7 min (45 atoms, 12 k-points, cell with vacuum) on 16 vCPUs (Intel Xeon), summing to 9.6 min.", "r²SCAN single point, 2 runs (9 atoms, spin-polarised): 19 s (108 k-points) and 31 s (84 k-points) on 4 vCPUs (Intel Xeon).", "r²SCAN relaxation in a fixed cell, 6 runs (spin-polarised, cell with vacuum): from 45 s (27 atoms, 9 k-points, 5 steps) to 2.3 min (45 atoms, 9 k-points, 6 steps) on 16 vCPUs (Intel Xeon), summing to 11 min.", "r²SCAN single point with band energies, 3 runs (12 k-points, spin-polarised, cell with vacuum): from 2.0 min to 3.4 min (both of those: 54 atoms, bands at 18 k-points) on 16 vCPUs (Intel Xeon), summing to 8.8 min.", "r²SCAN single point with band energies (9 atoms, 4×4×4 k-mesh, bands at 1 k-point, spin-polarised): 14 s on 4 vCPUs (Intel Xeon).", "HSE06 single point with band energies (9 atoms, 4×4×4 k-mesh, bands at 4 k-points, spin-polarised): 37 s on 16 vCPUs (AMD EPYC).", "HSE06 single point, 3 runs (6 k-points, spin-polarised, cell with vacuum): from 1.9 min (27 atoms) to 4.4 min (36 atoms) on 16 vCPUs (Intel Xeon), summing to 9.7 min.", "Together these used 14 vCPU-hours.", "These runs were for 3 cuts of its faces together."]}}